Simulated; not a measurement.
{"formula": "Ba2SiSe3S", "space_group": "P2_1/m", "property": "band gap under pressure", "method": {"name": "r²SCAN+rVV10, from cells of slightly less and more volume with the shape and atoms relaxed, at 0 K", "program": "dft", "known_error": "In our tests of r²SCAN on nine mostly stiff crystals without moments, the gap's dE/d ln V was on average 1.0 eV from the measured one and its dE/dP 7 meV per GPa, though a soft crystal's error per GPa can be many times that."}, "notes": ["The remaining notes are on the crystal's structure and ground state.", "The gap in r²SCAN+rVV10 is typically 20 to 30% too narrow, by our tests."], "caution": "Some of these results are doubtful; see the notes after them.", "values": {"gap_slope_with_pressure_meV_per_GPa": -14.2, "gap_slope_with_log_volume_eV": 0.41, "least_direct_gap_slope_with_log_volume_eV": 0.27, "hydrostatic_bulk_modulus_GPa": 28.6}, "structure": {"cell": {"a": 6.8, "b": 7.019, "c": 9.12, "beta": 109.69}, "sites": [["Ba", "2e", 0.1975, 0.25, 0.4131], ["Ba", "2e", 0.2879, 0.25, 0.9593], ["Si", "2e", 0.6997, 0.25, 0.791], ["Se", "2e", 0.9063, 0.25, 0.6395], ["Se", "4f", 0.4849, 0.505, 0.7239], ["S", "2e", 0.8578, 0.25, 0.036]], "relaxed_in": "r²SCAN+rVV10", "starting_structure": "a calculated one, made by putting other elements into a structure from the Materials Project or the Crystallography Open Database and relaxing it with the learned potential PET-OMat"}, "ground_state": {"method": "r²SCAN+rVV10", "program": "dft", "energy_above_hull_meV_per_atom": 27, "band_gap_eV": 2.88, "magnetic_order": "none"}, "notes_on_the_results": {"notes": ["With 2% less and more volume (steps of 0.02 in ln V), and the shape and atoms relaxed, the pressure changes by +0.60 and −0.54 GPa, which is a bulk modulus of 28.6 GPa. Each 1% of volume changes a by 0.59%, b by 0.27% and c by 0.05%, and the angles too.", "The r²SCAN+rVV10 gap changes by −11 meV when squeezed and by +5 meV when stretched, so dE/d ln V is 0.41 eV and dE/dP is −14.2 meV per GPa. The two sides differ, so that slope is rough.", "The least direct gap changes by −9 meV when squeezed and by +2 meV when stretched, so its dE/d ln V is 0.27 eV and its dE/dP is −9.4 meV per GPa. The two sides differ, so that slope is rough.", "A slope of under 1 eV in the volume is within the method's error, so even its sign is unsure."]}, "run_times": {"this_property": ["r²SCAN+rVV10 relaxation in a fixed cell, 7 runs (14 atoms, 96 k-points): from 20 s (4 steps) to 28 s (5 steps) on 16 vCPUs (AMD EPYC), summing to 2.8 min.", "r²SCAN+rVV10 single point with band energies, 3 runs (14 atoms, 24 k-points): from 9 s to 11 s (both of those: bands at 39 k-points) on 16 vCPUs (AMD EPYC), summing to 31 s.", "Together these used 52 vCPU-minutes."]}}